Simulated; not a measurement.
{"material": "amorphous SiO₂/largely crystalline HfO₂ with an oxide layer of Sc, at 10.9×10¹⁴ cations/cm²", "family": "thinner and thicker dipole layers between amorphous silica and largely crystalline hafnia", "design": {"dopant": "Sc", "codopant": null, "share": 50, "cations": 12}, "added_cations_1e14_per_cm2": {"Sc": 10.88}, "method": "Learned potentials made this structure. NEP89 quenched the two films, and PET-MAD relaxed them, and then, with every mass set to 25 u, melted the middle of the stack at 5000 K, held it at 3200 K for 4.5 ps, cooled it to 1400 K in 9 ps and then to 100 K, and relaxed it. r²SCAN at 500 eV (PAW, Γ point, dipole correction) then relaxed it for up to 12 steps, towards 0.12 eV/Å. Atoms tagged 0 stayed where the potentials put them, and those tagged 2 moved as one body. The undoped stacks' and crystalline oxides' values were calculated beforehand in the DFT code, with the same PAW files. A threshold shift is the vacuum step of a blank, which is the same stack with a layer of HfO₂, less this stack's. The blank's layer has as many cations as this one. What HSE06 adds to the blank is taken from a blank with eight. No cell was tested for whether bonds still join the silica to the hafnia.", "check_against_measurements": "At this dose the method failed its check. With La, Al and Y, mean shifts from the blank were 0.37 V off, where predicting no shift gives 0.29, though the three came out in the measured order. From the stack with no layer, which wasn't the check's zero, they were 0.20 V off. The measured values were interpolated or scaled from other doses, and the other elements and quantities are unchecked at this one. Measured with Sc alone, in other stacks: −0.05 V for a whole film of its oxide, with fixed charge taken out (Adachi et al., ECS Transactions 11(4), 157, 2007).", "limits": "There is no silicon channel, gate metal or fixed charge, and the layer was put at the interface by hand. The potentials have no explicit long-range electrostatics. PET-MAD's energies favour large dipoles more than r²SCAN's do, so it probably exaggerates differences between layers. The slab's free faces can set its gap. The melt's height is fixed by an assumed volume for each oxide, which the added thickness mostly repeats.", "note": "This is one small glass. Its step scatters from glass to glass by 0.6 to 1.2 V, depending on the layer, so only the mean of many is a prediction. A state's shares are as the DFT code divides it among the atoms, and another division would give other shares.", "zero_of_the_shifts": "The blank only adds HfO₂ to HfO₂, which should shift nothing, yet its vacuum step lies 0.41 ± 0.05 V from that of the stack with no layer, for an unknown cause. So the zero of these shifts is unsure by about that much, and those from the blank were mostly more negative than the measured ones. This layer's mean shift is negative from the blank and positive from the stack with no layer, so the calculation doesn't show which way it moves a threshold.", "threshold_shift_of_all_cells_V": {"mean": -0.152, "standard_error": 0.078, "cells": 127, "mean_from_the_stack_with_no_layer": 0.263}, "r2SCAN": {"vacuum_step_hafnia_less_silica_eV": -1.866, "slab_gap_eV": 4.059, "highest_filled_state_shares": {"Si": 0.03, "O": 0.96, "Hf": 0.0, "Sc": 0.0}, "lowest_empty_state_shares": {"Si": 0.0, "O": 0.27, "Hf": 0.05, "Sc": 0.68}, "threshold_shift_V": -0.046, "largest_force_left_eV_per_angstrom": 0.109, "dopants": {"Sc": {"effective_coordination_number": 5.13, "oxygen_bond_angstrom": 2.082, "share_of_its_oxygens_on_Si": 0.38, "share_of_its_oxygens_on_Hf": 0.59}}, "Si_O_Si_bridges": 41, "oxygens_on_one_Si": 14, "O_O_bonds": 0}, "structure_from_the_learned_potentials": {"cell_angstrom": [10.5, 10.5, 30.0], "elements": "Si O Si O O O O O O Si O O O O Si Si O Si O Si O O O O Si O Si Si O O Si O O Si Si Si O O O Si O Si O O O Si Si Si Si O O O O O O O O O O O Si Si O O Si O O Si O O O O O O O Hf Hf O O Hf O O O Hf O O Hf O Hf O O Hf O Hf O O Hf Hf O O Hf O O Hf O O O O Hf Hf Hf O O O O O Hf O Hf O O O O O O O O Hf Hf O O O Hf Hf Hf O O O O O O Hf Hf O Sc O O O O Sc Sc Sc O O Sc Sc O O Sc Sc Sc O O Sc O Sc O O O O Sc O O O", "tags": "000101000011010100011110011110011111011001010010000110010001110111100011112121111121212121212111112212112121222211122122222112111221221212221222111111111111111111111111111111", "positions_angstrom": [[9.522, 5.212, 6.48], [1.116, 10.161, 7.691], [8.882, 2.516, 6.474], [2.144, 8.797, 11.432], [2.77, 6.05, 5.648], [7.931, 2.614, 12.814], [8.828, 3.955, 5.697], [6.67, 3.954, 9.046], [2.35, 8.626, 5.766], [1.227, 9.735, 6.101], [0.658, 7.247, 12.975], [8.718, 6.086, 12.615], [7.623, 1.512, 6.207], [4.322, 8.471, 9.972], [9.323, 7.994, 6.42], [3.25, 4.487, 9.23], [2.025, 3.406, 5.386], [4.542, 7.228, 8.931], [2.175, 1.933, 7.436], [3.334, 9.582, 10.635], [10.401, 1.367, 13.422], [0.706, 1.916, 9.502], [1.575, 3.355, 16.758], [5.944, 7.46, 8.112], [6.15, 8.318, 6.732], [4.186, 10.368, 11.804], [9.749, 7.255, 12.156], [9.655, 8.078, 9.474], [2.758, 0.203, 9.601], [8.635, 5.38, 7.848], [1.447, 2.0, 5.979], [8.244, 0.558, 10.896], [6.038, 2.208, 10.94], [0.615, 2.836, 13.38], [0.48, 3.382, 10.233], [2.465, 2.416, 15.782], [1.71, 0.561, 5.258], [4.171, 3.187, 9.528], [4.842, 10.072, 14.462], [3.375, 7.465, 6.216], [9.518, 6.581, 5.638], [6.408, 2.156, 12.493], [7.717, 8.217, 6.312], [4.179, 5.797, 9.629], [3.365, 7.484, 7.842], [2.111, 4.739, 6.362], [1.826, 8.378, 12.971], [8.258, 4.146, 8.823], [6.875, 0.624, 7.373], [3.033, 4.495, 7.657], [9.944, 7.774, 7.926], [10.254, 4.03, 14.113], [0.706, 3.219, 11.829], [5.924, 9.937, 6.825], [8.842, 2.826, 8.072], [10.144, 9.626, 9.775], [4.935, 7.755, 5.761], [0.576, 4.932, 6.86], [10.242, 9.147, 5.732], [10.162, 7.037, 10.584], [8.536, 10.062, 9.721], [5.7, 2.689, 9.457], [5.98, 1.523, 8.365], [8.075, 8.454, 9.778], [5.299, 9.898, 12.878], [9.462, 4.07, 10.025], [8.9, 8.584, 12.585], [1.67, 0.915, 8.589], [10.326, 1.927, 6.102], [8.086, 10.448, 8.218], [1.759, 4.364, 9.862], [3.105, 7.965, 13.866], [9.122, 6.441, 15.794], [8.71, 10.105, 14.748], [1.403, 4.714, 24.737], [3.052, 9.492, 15.195], [8.408, 6.159, 23.207], [1.394, 6.576, 21.156], [5.312, 10.163, 17.198], [10.244, 7.662, 20.607], [9.748, 1.835, 16.048], [1.284, 1.254, 21.049], [6.651, 2.324, 22.731], [10.056, 2.411, 20.58], [1.396, 2.271, 24.674], [4.998, 6.083, 21.032], [3.152, 3.566, 24.314], [10.387, 6.679, 18.889], [6.653, 3.573, 24.318], [7.079, 1.476, 18.724], [4.906, 9.965, 24.734], [3.133, 1.754, 20.472], [10.15, 7.566, 22.716], [3.246, 7.131, 20.596], [8.265, 3.658, 20.481], [4.605, 8.726, 20.645], [8.547, 10.396, 19.128], [4.191, 9.158, 18.568], [6.656, 10.293, 22.92], [8.409, 9.971, 24.732], [6.714, 2.362, 20.555], [3.156, 5.037, 22.922], [3.129, 5.747, 19.003], [6.398, 7.646, 20.524], [10.152, 10.292, 22.91], [2.753, 3.186, 19.295], [3.151, 2.316, 22.726], [8.163, 9.726, 17.283], [4.906, 0.908, 23.212], [10.156, 8.82, 24.3], [1.404, 0.905, 23.199], [10.144, 2.32, 22.72], [8.387, 1.1, 21.056], [9.662, 1.648, 18.777], [8.431, 6.678, 20.903], [8.404, 2.278, 24.683], [4.906, 6.156, 23.21], [5.483, 3.382, 19.233], [3.157, 8.819, 24.304], [6.666, 7.572, 22.725], [3.159, 7.565, 22.721], [3.158, 10.289, 22.913], [4.9, 4.717, 24.742], [7.026, 8.031, 15.393], [10.118, 9.392, 19.792], [1.405, 7.523, 24.669], [5.011, 1.331, 21.135], [1.548, 4.526, 18.475], [8.453, 2.544, 17.175], [8.415, 7.528, 24.682], [6.655, 5.044, 22.928], [7.806, 3.995, 15.747], [8.404, 0.912, 23.205], [1.405, 6.151, 23.203], [5.156, 5.277, 18.578], [4.899, 2.274, 24.687], [6.618, 1.787, 16.199], [4.911, 7.524, 24.68], [8.405, 4.722, 24.738], [10.154, 5.038, 22.918], [5.299, 7.384, 18.7], [6.661, 8.821, 24.31], [10.151, 3.568, 24.31], [1.407, 9.965, 24.724], [9.036, 8.455, 15.963], [2.157, 0.796, 15.862], [5.294, 5.022, 16.652], [7.202, 9.28, 20.004], [1.359, 5.916, 16.857], [8.277, 4.393, 13.67], [1.341, 7.742, 17.612], [8.917, 5.213, 19.334], [0.292, 4.162, 20.012], [7.193, 5.701, 18.426], [0.149, 0.318, 15.231], [5.71, 3.491, 15.284], [9.607, 4.209, 17.675], [5.887, 8.468, 12.57], [5.163, 1.614, 17.753], [7.184, 7.366, 13.444], [7.129, 5.993, 16.201], [2.364, 8.405, 19.298], [1.401, 9.684, 13.881], [10.409, 4.914, 15.965], [6.65, 5.552, 14.202], [8.752, 0.299, 12.779], [0.416, 9.005, 16.361], [6.523, 0.533, 12.93], [3.164, 8.49, 16.879], [4.047, 2.559, 16.18], [6.717, 10.184, 15.792], [5.391, 2.926, 13.444], [2.03, 2.798, 14.226], [3.697, 0.616, 18.921]]}, "structure_after_r2SCAN": {"cell_angstrom": [10.5, 10.5, 30.0], "elements": "Si O Si O O O O O O Si O O O O Si Si O Si O Si O O O O Si O Si Si O O Si O O Si Si Si O O O Si O Si O O O Si Si Si Si O O O O O O O O O O O Si Si O O Si O O Si O O O O O O O Hf Hf O O Hf O O O Hf O O Hf O Hf O O Hf O Hf O O Hf Hf O O Hf O O Hf O O O O Hf Hf Hf O O O O O Hf O Hf O O O O O O O O Hf Hf O O O Hf Hf Hf O O O O O O Hf Hf O Sc O O O O Sc Sc Sc O O Sc Sc O O Sc Sc Sc O O Sc O Sc O O O O Sc O O O", "tags": "000101000011010100011110011110011111011001010010000110010001110111100011112121111121212121212111112212112121222211122122222112111221221212221222111111111111111111111111111111", "positions_angstrom": [[9.522, 5.212, 6.48], [1.116, 10.161, 7.691], [8.882, 2.516, 6.474], [2.149, 8.835, 11.494], [2.77, 6.05, 5.648], [7.93, 2.62, 12.762], [8.828, 3.955, 5.697], [6.67, 3.954, 9.046], [2.35, 8.626, 5.766], [1.227, 9.735, 6.101], [0.72, 7.197, 12.98], [8.766, 6.053, 12.629], [7.623, 1.512, 6.207], [4.301, 8.462, 9.976], [9.323, 7.994, 6.42], [3.241, 4.482, 9.234], [2.025, 3.406, 5.386], [4.542, 7.228, 8.931], [2.175, 1.933, 7.436], [3.324, 9.581, 10.638], [10.334, 1.258, 13.462], [0.696, 1.905, 9.494], [1.427, 3.285, 16.717], [5.944, 7.46, 8.112], [6.15, 8.318, 6.732], [4.215, 10.38, 11.762], [9.808, 7.21, 12.164], [9.675, 8.07, 9.479], [2.751, 0.195, 9.601], [8.635, 5.38, 7.848], [1.447, 2.0, 5.979], [8.237, 0.516, 10.903], [6.031, 2.196, 10.918], [0.526, 2.736, 13.384], [0.467, 3.359, 10.242], [2.336, 2.338, 15.773], [1.71, 0.561, 5.258], [4.165, 3.182, 9.515], [4.85, 10.078, 14.388], [3.375, 7.465, 6.216], [9.518, 6.581, 5.638], [6.424, 2.132, 12.457], [7.717, 8.217, 6.312], [4.166, 5.798, 9.629], [3.365, 7.484, 7.842], [2.111, 4.739, 6.362], [1.869, 8.351, 13.025], [8.258, 4.146, 8.823], [6.875, 0.624, 7.373], [3.033, 4.495, 7.657], [9.944, 7.774, 7.926], [10.164, 3.916, 14.14], [0.648, 3.139, 11.839], [5.924, 9.937, 6.825], [8.842, 2.826, 8.072], [10.154, 9.62, 9.774], [4.935, 7.755, 5.761], [0.576, 4.932, 6.86], [10.242, 9.147, 5.732], [10.199, 7.026, 10.582], [8.547, 10.046, 9.712], [5.694, 2.693, 9.443], [5.98, 1.523, 8.365], [8.094, 8.437, 9.773], [5.324, 9.894, 12.821], [9.461, 4.064, 10.024], [8.958, 8.546, 12.576], [1.67, 0.915, 8.589], [10.326, 1.927, 6.102], [8.086, 10.448, 8.218], [1.758, 4.338, 9.891], [3.18, 7.972, 13.889], [8.976, 6.394, 15.774], [8.591, 9.992, 14.781], [1.097, 4.734, 24.78], [3.12, 9.477, 15.253], [8.102, 6.179, 23.25], [1.076, 6.585, 21.181], [4.928, 10.093, 17.002], [9.91, 7.652, 20.642], [9.583, 1.708, 16.092], [0.986, 1.235, 21.096], [6.346, 2.343, 22.774], [9.778, 2.408, 20.627], [1.091, 2.29, 24.717], [4.721, 6.083, 21.107], [2.846, 3.586, 24.356], [10.024, 6.758, 18.88], [6.347, 3.593, 24.36], [6.765, 1.389, 18.799], [4.6, 9.984, 24.777], [2.854, 1.607, 20.478], [9.844, 7.586, 22.759], [2.954, 7.057, 20.625], [8.009, 3.648, 20.469], [4.319, 8.652, 20.63], [8.259, 10.371, 19.21], [3.974, 9.039, 18.528], [6.35, 10.313, 22.963], [8.103, 9.991, 24.774], [6.432, 2.38, 20.572], [2.85, 5.057, 22.965], [2.927, 5.623, 19.064], [6.119, 7.616, 20.605], [9.847, 10.312, 22.953], [2.532, 2.999, 19.246], [2.845, 2.336, 22.769], [7.863, 9.694, 17.364], [4.6, 0.928, 23.254], [9.85, 8.84, 24.343], [1.098, 0.924, 23.242], [9.839, 2.34, 22.763], [8.089, 1.11, 21.101], [9.382, 1.625, 18.831], [8.118, 6.626, 20.931], [8.098, 2.298, 24.726], [4.6, 6.175, 23.253], [5.257, 3.384, 19.187], [2.852, 8.838, 24.347], [6.36, 7.591, 22.768], [2.854, 7.584, 22.764], [2.852, 10.309, 22.956], [4.594, 4.736, 24.785], [6.87, 7.973, 15.389], [9.845, 9.417, 19.918], [1.1, 7.543, 24.712], [4.724, 1.364, 21.181], [1.355, 4.384, 18.478], [8.308, 2.484, 17.172], [8.11, 7.547, 24.725], [6.349, 5.064, 22.971], [7.656, 3.926, 15.717], [8.098, 0.932, 23.248], [1.099, 6.17, 23.246], [4.959, 5.246, 18.471], [4.593, 2.293, 24.73], [6.468, 1.721, 16.252], [4.605, 7.544, 24.723], [8.1, 4.741, 24.781], [9.849, 5.058, 22.96], [5.162, 7.326, 18.689], [6.355, 8.841, 24.353], [9.846, 3.587, 24.352], [1.101, 9.984, 24.767], [8.811, 8.406, 16.087], [2.06, 0.721, 15.921], [5.096, 5.005, 16.549], [6.938, 9.25, 20.1], [1.18, 5.835, 16.944], [8.212, 4.365, 13.651], [1.108, 7.68, 17.635], [8.692, 5.187, 19.293], [0.076, 4.123, 20.02], [7.01, 5.562, 18.3], [0.055, 0.191, 15.299], [5.591, 3.409, 15.274], [9.499, 4.146, 17.669], [5.946, 8.479, 12.515], [4.933, 1.538, 17.759], [7.202, 7.346, 13.418], [6.955, 5.947, 16.125], [2.158, 8.321, 19.274], [1.404, 9.592, 14.01], [10.277, 4.876, 15.96], [6.605, 5.544, 14.122], [8.728, 0.18, 12.778], [0.142, 8.999, 16.51], [6.547, 0.519, 12.891], [2.938, 8.364, 16.864], [3.913, 2.51, 16.169], [6.565, 10.163, 15.779], [5.391, 2.861, 13.428], [1.951, 2.689, 14.211], [3.545, 0.487, 18.961]]}, "run_times": ["melt and quench of 2 cells with the learned potential PET-MAD, 64 runs (174 atoms): 2,165 to 7,647 s each on 4 vCPUs (AMD EPYC, Intel Xeon).", "r²SCAN relaxation, 128 runs (174 atoms): 92 to 1,336 s each on 16 vCPUs (AMD EPYC, Intel Xeon).", "HSE06 single point, 4 runs (174 atoms): 486 to 856 s each on 16 vCPUs (AMD EPYC, Intel Xeon)."]}